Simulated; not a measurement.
{"formula": "Ca5In2Sb", "space_group": "I4/mcm", "property": "plasma frequency and Fermi velocity", "method": {"name": "r²SCAN", "program": "The DFT code and BoltzTraP2 26.3.1", "known_error": "In our tests on 28 metals, its plasma frequencies missed the measured ones by 13% in the median and were mostly too high, most of all in the magnets Fe and FeSn, at 1.7 and 2.6 times the measured."}, "notes": ["BoltzTraP2 interpolated the bands from 5517 irreducible k-points. The sums over the Fermi surface are at 300 K, without spin–orbit coupling. The plasma frequency is Drude's, unscreened. All electrons are taken to have one mean free path λ, which isn't calculated. Correlations that make electrons heavier are left out.", "These are the figures of the magnetic order that is given, and can change much with that order."], "caution": "The crystal's structure or ground state is in some doubt; see the notes after the results.", "structure": {"cell": {"a": 8.382, "c": 14.459}, "sites": [["Ca", "4c", 0, 0, 0], ["Ca", "16l", 0.1705, 0.6705, 0.1443], ["In", "8h", 0.3769, 0.8769, 0], ["Sb", "4a", 0, 0, 0.25]], "relaxed_in": "r²SCAN", "starting_structure": "a calculated one from the Alexandria database"}, "values": {"plasma_frequency_eV": 1.74, "rms_fermi_velocity_1e5_m_per_s": 2.36, "resistivity_times_mean_free_path_1e-16_ohm_m2": 42.1, "lowest_plasma_frequency_eV": 1.59, "highest_plasma_frequency_eV": 1.99, "resistivity_times_mean_free_path_along_best_axis_1e-16_ohm_m2": 37.0, "resistivity_times_mean_free_path_along_worst_axis_1e-16_ohm_m2": 45.1, "spin_polarisation_of_current_percent": -56}, "ground_state": {"method": "r²SCAN", "program": "dft", "energy_above_hull_meV_per_atom": 59, "magnetic_order": "ferromagnetic"}, "notes_on_the_results": {"notes": ["The plasma frequency is 1.59 eV in the ab plane and 1.99 along c, with a root mean square of 1.74.", "The resistivity times λ is 45.1 × 10⁻¹⁶ Ω m² in the ab plane and 37.0 along c, with a harmonic mean of 42.1.", "The mean plasma frequency is 0.82 eV for the majority spin and 1.53 eV for the minority spin, which add in squares. In these sums the two spins have 0.25 and 0.41 states per eV and atom, with root-mean-square velocities of 1.79 and 2.65 × 10⁵ m/s. With one relaxation time, the current's spin polarisation is 56%, in favour of the minority spin.", "The remaining notes are on the crystal's structure and ground state.", "DFT often gives a metal weak moments that the real one lacks, so this one's may not be real."]}, "run_times": {"this_property": ["r²SCAN single point with band energies, 20 runs (16 atoms, 200 k-points, spin-polarised): from 45 s (bands at 22 k-points) to 6.6 min (bands at 919 k-points) on 16 vCPUs (Intel Xeon), summing to 54 min.", "BoltzTraP2, band interpolation and Boltzmann transport, 6 runs (16 atoms): from 2 s (14 bands, 22 irreducible k-points) to 28 s (15 bands, 1,939 irreducible k-points) on 4 vCPUs (AMD EPYC), summing to 43 s.", "BoltzTraP2, band interpolation and Boltzmann transport (16 atoms, 15 bands, 5,517 irreducible k-points): 2.3 min on 32 vCPUs (AMD EPYC).", "Together these used 16 vCPU-hours."]}}